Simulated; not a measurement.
{"formula": "CdZn3O4", "space_group": "Pmn2_1", "property": "point defect", "of": {"defect": "Zn vacancy", "site": ["Zn", "4b", 0.2486, 0.3361, 0.5005]}, "method": {"name": "HSE06 supercell at one k-point, with the atoms held where r²SCAN left them after a search in PBEsol, and corrected for its size", "program": "VASP 6.6.1, with our DFT code for the band gap and the permittivities, and pydefect 0.10.1 for the correction", "known_error": "This sort of defect wasn't checked systematically, but donors' levels deeper than 0.1 eV were 0.3 eV from measured ones on average, and anion vacancies' 0.5 eV; it binds localised holes less deeply than our study in r²SCAN, by up to 2 eV in the widest gaps."}, "notes": ["At a charge of 0 or above, the vacancy's holes can bond the anions around it in many ways. So further starting structures brought those anions together, or moved one towards the empty site. The most promising new structures, if any, were also relaxed in r²SCAN, and count where it finds them clearly lower. A still lower one isn't ruled out.", "Only the nearest neighbours are listed, so longer bonds may be left out.", "The remaining notes are on the crystal's structure and ground state.", "The gap of an oxide of Zn, Cd, In or tetravalent Sn in r²SCAN is often half the real one."], "caution": "Some of these results are doubtful; see the notes after them.", "values": {"host_band_gap_eV": 1.99, "stable_charges": [2, -1, -2], "transition_levels": [{"charges": "+2/-1", "above_valence_band_eV": 0.65, "below_conduction_band_eV": 1.33}, {"charges": "-1/-2", "above_valence_band_eV": 1.09, "below_conduction_band_eV": 0.9}]}, "structure": {"cell": {"a": 6.657, "b": 5.757, "c": 5.338}, "sites": [["Cd", "2a", 0, 0.1637, 0], ["Zn", "2a", 0, 0.8226, 0.4986], ["Zn", "4b", 0.2486, 0.3361, 0.5005], ["O", "2a", 0, 0.1585, 0.583], ["O", "2a", 0, 0.8025, 0.129], ["O", "4b", 0.2325, 0.6545, 0.6319]], "relaxed_in": "r²SCAN", "starting_structure": "a calculated one from the Alexandria database"}, "ground_state": {"method": "r²SCAN", "program": "our DFT code", "energy_above_hull_meV_per_atom": 25, "magnetic_order": "none"}, "notes_on_the_results": {"notes": ["Charges from +2 to −2 were calculated, in a supercell of 64 atoms whose images lie 10.3 Å apart. There, at one mean-value k-point, away from Γ, VASP relaxed 42 defect structures with PBEsol, and then, with r²SCAN, the best at each charge that the defect held. A relaxation stops, often at its first step in the second functional, once it is predicted to gain under 4 meV more in the first or 8 meV in the second, and that gain is counted. One that runs out of steps may have up to 50 meV left. The size correction (after Kumagai and Oba) uses a static permittivity of 9.7 to 10.6 by axis. Of two sites it is on the one that is lowest at a charge of −2, by 0.20 eV in PBEsol. Its other charges were started only there, and on another site its levels may differ.", "VASP then ran HSE06 on five of the defect's structures and on the perfect cell, with the atoms held. Those are the states that were stable in r²SCAN or might become so, and the hybrid hasn't tested any other charge. The valence-band top is the perfect cell's highest level, moved by r²SCAN's step from its k-point to the true top, and the gap of 2.0 eV is HSE06's by our DFT code.", "As the Fermi level rises through the gap, the defect's charge goes from +2 to −1, then −2. (+2/−1) lies 0.65 eV above the valence-band top and 1.33 eV below the conduction-band bottom. It takes more than one electron at once (negative U), and there the charge +1 lies 0.25 eV higher and 0 lies 0.12 eV higher. (−1/−2) lies 1.09 eV above the valence-band top and 0.90 eV below the conduction-band bottom.", "Counting from the valence-band top, the study from r²SCAN's energies, in the same gap, has (+2/−1) unsettled at 0.51 eV; (−1/−2) at 1.20 eV. That study's energy at a charge of −1 isn't plain r²SCAN's, whose self-interaction tends to spread a carrier. The trapped hole's energy is taken from its orbital, as calculated in the same structure without that carrier.", "At a charge of −2, its 4 nearest O (at first 1.97 to 1.99 Å away) move about 0.25 Å outwards. At a charge of −1, with one unpaired electron and 77% of the atoms' spin on one O, its 4 nearest O (at first 1.97 to 1.99 Å away) move about 0.2 Å outwards. At a charge of +2, one O atom nearby moves 1.9 Å, into the empty site, and then has 2 O at 1.45 to 1.52 Å.", "At a charge of +1, HSE06 leaves a force of 1.9 eV/Å, net of any in the perfect cell, on an atom of a localised state that misses being stable by 0.25 eV, so that state might gain up to some tenths of an eV by relaxing. With self-interaction taken out, the study in r²SCAN traps a hole 1.20 eV from the valence-band top, at a charge of −1. Methods can differ by half an eV or more on such a carrier, even on one structure.", "The remaining notes are on the crystal's structure and ground state.", "Learned potentials relaxed some other structures of this formula and put them higher, and DFT didn't calculate them, so one may still be lower."]}, "run_times": {"this_property": ["Our DFT code, r²SCAN single point (16 atoms, 48 k-points): 13 s on 4 vCPUs (Intel Xeon).", "Our DFT code, HSE06 single point (16 atoms, 90 k-points): 2.0 min on 16 vCPUs (Intel Xeon).", "Our DFT code, r²SCAN single point with band energies (16 atoms, 108 k-points, bands at 4 k-points): 26 s on 4 vCPUs (Intel Xeon).", "Our DFT code, r²SCAN DFPT Γ-point phonons, permittivity and Born charges with their ground state (16 atoms, 200 k-points, 990-point k-mesh for the density and further k-points of its own for the field's response): 4.9 min on 16 vCPUs (AMD EPYC).", "pydefect, finite-size charge corrections, 46 runs: 1 to 3 s each on 4 vCPUs, summing to 89 s.", "Its runs, timed or not, include those on the perfect crystal, and the semilocal search for the defect's structures."]}}